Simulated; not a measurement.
{"formula": "Zr8Co3Zn", "space_group": "C222", "property": "plasma frequency and Fermi velocity", "method": {"name": "r²SCAN", "program": "The DFT code and BoltzTraP2 26.3.1", "known_error": "In our tests on 28 metals, its plasma frequencies missed the measured ones by 13% in the median and were mostly too high, most of all in the magnets Fe and FeSn, at 1.7 and 2.6 times the measured."}, "notes": ["BoltzTraP2 interpolated the bands from 1056 irreducible k-points. The sums over the Fermi surface are at 300 K, without spin–orbit coupling. The plasma frequency is Drude's, unscreened. All electrons are taken to have one mean free path λ, which isn't calculated. Correlations that make electrons heavier are left out.", "These are the figures of the magnetic order that is given, and can change much with that order.", "The remaining notes are on the crystal's structure and ground state.", "r²SCAN puts the magnetic metals Cr, Fe and Co too low in energy beside many of their compounds, so one that has been made can seem unstable, most of all where that element is among its competing phases.", "r²SCAN can give a metal moments that are too large, or that the real one lacks, and can choose the wrong order."], "values": {"plasma_frequency_eV": 2.13, "rms_fermi_velocity_1e5_m_per_s": 1.72, "resistivity_times_mean_free_path_1e-16_ohm_m2": 20.4, "lowest_plasma_frequency_eV": 2.01, "highest_plasma_frequency_eV": 2.32, "resistivity_times_mean_free_path_along_best_axis_1e-16_ohm_m2": 17.6, "resistivity_times_mean_free_path_along_worst_axis_1e-16_ohm_m2": 23.3, "spin_polarisation_of_current_percent": 16}, "structure": {"cell": {"a": 5.412, "b": 9.286, "c": 8.991}, "sites": [["Zr", "4k", 0.25, 0.25, 0.5848], ["Zr", "4k", 0.25, 0.25, 0.9191], ["Zr", "8l", 0.2473, 0.4158, 0.2375], ["Co", "2a", 0, 0, 0], ["Co", "2b", 0, 0.5, 0], ["Co", "2c", 0.5, 0, 0.5], ["Zn", "2d", 0, 0, 0.5]], "relaxed_in": "r²SCAN", "starting_structure": "a calculated one, made by putting other elements into a structure from the Materials Project or the Crystallography Open Database and relaxing it with the learned potential PET-OMat"}, "ground_state": {"method": "r²SCAN", "program": "dft", "energy_above_hull_meV_per_atom": 66, "magnetic_order": "ferromagnetic"}, "notes_on_the_results": {"notes": ["The plasma frequency is 2.32 eV along a, 2.06 along c and 2.01 along b, with a root mean square of 2.13.", "The resistivity times λ is 17.6 × 10⁻¹⁶ Ω m² along a, 21.2 along c and 23.3 along b, with a harmonic mean of 20.4.", "The mean plasma frequency is 1.62 eV for the majority spin and 1.38 eV for the minority spin, which add in squares. In these sums the two spins have 0.50 and 0.60 states per eV and atom, with root-mean-square velocities of 1.94 and 1.51 × 10⁵ m/s. With one relaxation time, the current's spin polarisation is 16%, in favour of the majority spin."]}, "run_times": {"this_property": ["r²SCAN single point with band energies, 8 runs (12 atoms, 384 k-points, spin-polarised): from 75 s (bands at 70 k-points) to 2.4 min (bands at 528 k-points) on 16 vCPUs (AMD EPYC), summing to 15 min.", "BoltzTraP2, band interpolation and Boltzmann transport, 4 runs (12 atoms, 23 bands): from 9 s (70 irreducible k-points) to 14 s (1,056 irreducible k-points) on 4 vCPUs (AMD EPYC), summing to 43 s.", "Together these used 4.0 vCPU-hours."]}}